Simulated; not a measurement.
{"formula": "Sr2DyMoO6", "space_group": "P2_1/c", "property": "magnetic ground state among collinear orders", "method": {"name": "r²SCAN+U (U = 2.7 eV on Mo)", "program": "our DFT code", "known_error": "On oxides and halides with a U in our tests, it told rightly whether a magnet has a net moment or is an antiferromagnet in 158 of 184, missed measured ordered moments by 0.3 μB on average, and gave an order to 10 of 11 that really have none. Its competing phases and elements may have used one too. Put on one zero, their energies agreed within 0.13 meV per atom in nine of ten, but about one magnetic run in fifty ended in another state."}, "notes": ["The moments are spins alone, and a site's is that within a sphere whose radius is about 0.4 of its atom's shortest bond. That holds only a third to three quarters of a 4d or 5d ion's spin.", "Dy is calculated as trivalent, with its 4f electrons held in the core, so their moment and levels are left out. Its PAW file is pslibrary's, regenerated with an added f projector that was set by agreement with VASP.", "The gap in r²SCAN+U may be too narrow, but a U on Mo or W can also open a gap in a crystal that is really a metal.", "A U can give moments to a compound with one d electron that really has none, as it does the metal SrVO₃, and VO₂, whose ions really pair."], "caution": "Some of these results are doubtful; see the notes after them.", "structure": {"cell": {"a": 5.77, "b": 5.832, "c": 10.037, "beta": 124.49}, "sites": [["Sr", "4e", 0.2569, 0.0379, 0.7521], ["Dy", "2a", 0, 0, 0], ["Mo", "2d", 0.5, 0, 0.5], ["O", "4e", 0.189, 0.0207, 0.2638], ["O", "4e", 0.2641, 0.6876, 0.0349], ["O", "4e", 0.3485, 0.2192, 0.0415]], "relaxed_in": "r²SCAN+U (U = 2.7 eV on Mo)", "starting_structure": "a calculated one from the Materials Project"}, "values": {"magnetic_order_without_4f_moments": "ferromagnetic", "kind_of_order_is_decided_in_this_method": true, "net_moment_without_4f_moments_μB_per_formula_unit": 1.0, "magnetisation_without_4f_moments_T": 0.084, "site_moments_without_4f_moments_μB": {"Mo": 0.54}, "list_of_orders": [{"order": "parallel spins", "energy_meV_per_magnetic_atom": 0}, {"order": "spins opposed in all of the Mo–Mo pairs at 5.77 Å, none at 5.80 Å and 2/3 at 5.84 Å", "energy_meV_per_magnetic_atom": 1.0}, {"order": "spins opposed in all of the Mo–Mo pairs at 5.77 Å, all at 5.80 Å and none at 5.84 Å", "energy_meV_per_magnetic_atom": 2.1}, {"order": "spins opposed in half of the Mo–Mo pairs at 5.77 Å, 3/4 at 5.80 Å and 1/3 at 5.84 Å", "energy_meV_per_magnetic_atom": 2.4}]}, "ground_state": {"method": "r²SCAN+U", "program": "our DFT code", "energy_above_hull_meV_per_atom": 0}, "notes_on_the_results": {"notes": ["By their coarse meshes of k-points, the list's energies can be several meV off.", "This is the lowest state found from ten collinear starts. The list's distances and energies, per Mo, are from rougher runs with fewer k-points, on the structure relaxed from parallel spins. With the full k-points, and relaxed only where that promised a gain, the best other state lies 1.0 meV per Mo higher. The list leaves out further states, from +2.5 up.", "The electrons with a U may settle in several states, and this is the lowest that a search found in this cell."]}}